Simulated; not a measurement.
{"formula": "Ta2O5", "space_group": "C2/c", "property": "large polarons", "method": {"name": "r²SCAN, by Fröhlich's model and Feynman's solution of it, from the band masses, the Born charges and the vibrations at Γ", "program": "dft", "known_error": "In our tests on six simple semiconductors and halides, the electrons' coupling lay within 20% of the value that follows from measurements in five (listed by Devreese, arXiv:cond-mat/0004497) and was half of it in CuCl (whose measured phonon we took from memory), and holes, edges of d or f bands and compounds of Pb, Bi or Po weren't tested."}, "notes": ["Spin–orbit coupling is left out. Where an edge is made of the levels of Ta, other than s levels, it can change that carrier's mass severalfold, and the other values change with the mass.", "Masses are in electron masses, at the polar phonons' energy from each band edge, and α is the Fröhlich coupling. The model leaves out short-range forces, which can trap a carrier whatever its α.", "Here k is in the reciprocal vectors of the cell that is given.", "The remaining notes are on the crystal's structure and ground state.", "In a wide-gap oxide of Ti, V, Nb, Ta, Mo or W, the gap in r²SCAN is typically 0 to 15% below the measured edge of absorption, by our tests."], "structure": {"cell": {"a": 12.82, "b": 4.867, "c": 5.534, "beta": 103.83}, "sites": [["Ta", "8f", 0.1402, 0.2463, 0.2654], ["O", "4e", 0, 0.1031, 0.25], ["O", "8f", 0.1102, 0.4453, 0.9751], ["O", "8f", 0.2049, 0.0706, 0.6275]], "relaxed_in": "r²SCAN", "starting_structure": "a calculated one from the Open Quantum Materials Database"}, "values": {"electron_frohlich_coupling": null, "electron_polaron_binding_meV": null, "electron_polaron_mass_m_e": null, "hole_frohlich_coupling": 4.28, "hole_polaron_binding_meV": 393, "hole_polaron_mass_m_e": 14, "mean_longitudinal_polar_phonon_meV": 86}, "ground_state": {"method": "r²SCAN", "program": "dft", "energy_above_hull_meV_per_atom": 0, "magnetic_order": "none"}, "notes_on_the_results": {"notes": ["ε∞ is 5.14 and ε₀ is 32.2, and 1/ε∞ − 1/ε₀, as a mean over directions, is 0.162. The longitudinal polar modes that screen most lie between 46 and 120 meV.", "Electrons, at a point near k = (0.17, 0.44, −0.08): the conductivity mass is 3.0, and α uses ⟨√m⟩² = 2.8. Summed over the polar modes, α is 3.47, and with a mean phonon of 86 meV the length √(ħ/2mω) is 4.0 Å. The polaron is bound by 314 meV, and its mass is 7.3. With the band's anisotropy, the coupling adds to the polaron's mass, to first order, as α = 3.95 would in a round band. By direction and band, the masses run from about 1.6 to 9.5 or more, so one mass stands for them only roughly. So heavy a carrier, with so short a length, may really be a small polaron, which this model doesn't describe. The band is no ellipsoid, and by a rough estimate its warping could change the polaron's mass by a tenth to a fifth. None of these numbers for the electrons counts as a value, since in r²SCAN another valley at a point near k = (0.7, 0, −0.36), or a flat stretch of the band, lies within 0.05 eV of their edge, and the model leaves that out.", "Holes, at Γ: the conductivity mass is 4.3, and α uses ⟨√m⟩² = 4.3. Summed over the polar modes, α is 4.28, and with a mean phonon of 86 meV the length √(ħ/2mω) is 3.2 Å. The polaron is bound by 393 meV, and its mass is 14. With the band's anisotropy, the coupling adds to the polaron's mass, to first order, as α = 4.99 would in a round band. By direction and band, the masses run from about 2.0 to 11 or more, so one mass stands for them only roughly. So heavy a carrier, with so short a length, may really be a small polaron, which this model doesn't describe. Many carriers would lie further from the edge than the band was followed, so the conductivity mass and the polaron's mass are rough.", "Each band within 0.12 eV of an edge is calculated out to 0.4 Å⁻¹ from it, and interpolated smoothly between the calculated directions. The conductivity mass is from the carriers' mean squared speed in those bands, by Boltzmann's weights. Their kT is set to two fifths of the phonons' energy, so that a parabolic band's current would be carried at that energy.", "For the coupling and the range of masses, a band is taken as a parabola in each direction, which understates α and the polaron's mass where it flattens further out. Where it doesn't reach the phonons' energy, the parabola is fitted where it comes nearest to that, and is rough. In the coupling, a split-off band counts by its Boltzmann factor at 300 K, or is left out if it's over 0.04 eV away and flat in some direction. A polaron's mass is the conductivity mass times the factor that Feynman's whole solution gives for the ellipsoid that best fits its band."]}, "run_times": {"this_property": ["r²SCAN DFPT Γ-point phonons, permittivity and Born charges with their ground state (14 atoms, 60 k-points, 96-point k-mesh for the field's response in a reduced basis): 5.9 min on 16 vCPUs (Intel Xeon).", "r²SCAN single point with band energies, 2 runs (14 atoms, 60 k-points): 4 s (bands at 105 k-points) and 9 s (bands at 393 k-points) on 16 vCPUs (AMD EPYC).", "r²SCAN single point with band energies, 7 runs (14 atoms, 60 k-points): from 4 s (bands at 1 k-point) to 5 s (bands at 10 k-points) on 4 vCPUs (AMD EPYC), summing to 29 s.", "Together these used 1.7 vCPU-hours."]}}